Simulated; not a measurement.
{"step": "B2* → 2 B*", "face": "Al₃Ta(110)", "about": "Part of a survey of atoms and small clusters of C, B, Si and P, some with N or O, which a precursor or co-reactant might leave in the thermal atomic layer deposition of Al3Ta on itself. The slab was cut from the crystal at rev-vdW-DF2's lattice (a = 3.846, c = 8.550 Å), and is 8.1 Å thick, with its lowest 57% of atoms held and Al outermost. In rev-vdW-DF2 it had the lowest surface energy of 23 endings of 9 low-index faces that aren't polar, each in its smallest cell, at chemical potentials midway between those of the film's equilibria with its two neighbouring solids. In rev-vdW-DF2's tests of this slab with Cl, CO and an adatom, a finer k-mesh than the energies' moved an energy of adsorption by up to 0.01 eV (0.7%), a wider cell (where the site was the same) by 0.01 eV (0.6%), and more held layers by 0.04 eV (2.3%), where the percentages are of those energies' mean size.", "method": "Plane-wave PAW DFT in our DFT code. rev-vdW-DF2 made the structures and vibrations, from starts that learned potentials proposed, and r²SCAN+rVV10, optB88-vdW and RPBE are single points on those structures. optB88-vdW is close kin to rev-vdW-DF2, so their agreement shows little, and RPBE has no dispersion, so it binds large fragments too weakly. A star marks what is adsorbed. Each fragment is alone in its cell on a clean face, where a film that grows is crowded and rough. Energies are electronic, with no zero-point energy unless they say so. The slab is Al66Ta18, with its lowest 48 atoms held, in a cell of 1.40 nm² by 22.5 Å, with a dipole correction. Its k-mesh is 2×2 shifted for structures and 3×3 for energies, which are extrapolated from a Gaussian smearing of 0.2 eV. Each energy had a search for lower electronic states. rev-vdW-DF2's also tested for a magnet, and the other methods have spin only where it found one. Wavenumbers are with the slab held still, so by the reduced mass the stretch of a bond to one of its atoms is too low, by up to about half where that atom is much the lighter. Reactants and products are each at their lowest found, and apart, from runs that aren't among those timed here. Atoms count as bonded within 1.22 times the sum of their covalent radii plus 0.1 Å, and hollows of different stacking aren't told apart.", "search": "The learned potential PET-MAD began 18 scans and 40 guesses with the bonds half made, and refined the lowest, which it also tried at 24 other places. Another learned potential climbed from 32 copies of the lowest tops. DFT tried 2 of the lowest paths, and a lower one may exist. Moves between sites and conformers are taken to be faster than the step. One calculator jumped between all these structures, which is the likely cause of any warning on its trajectory's energy.", "known_errors": ["Against 15 barriers of small molecules on Ru, Rh, Ir and NiAl, derived from measurements (three are those of functionals that match molecular beams, one of them RPBE), the mean absolute error was 0.41 eV (46% of the mean size) in rev-vdW-DF2, 0.50 (55%) in r²SCAN+rVV10, 0.35 (39%) in optB88-vdW and 0.16 (18%) in RPBE. On average rev-vdW-DF2 put the 7 from the gas 0.56 eV (77%) too low, the 5 splittings on the surface 0.29 eV (31%) too low and the 3 recombinations 0.28 eV (22%) too high. In rev-vdW-DF2, 29 differences between them of over 0.2 eV (0.87 on average) were 58% off, and 86% had the right sign. So rev-vdW-DF2 missed our pass mark (0.2 eV and 25%, with differences under 50% off and 85% right in sign). RPBE met it. Trends between faces are barely tested. No measured case had a halogen, a precursor or a large ligand, or was on Mo or a silicide.", "No measured case had B, Si, P, a bare cluster or a C–C scission, and the error in an energy of formation grows with each atom.", "A random 162 steps were searched again on PET-MAD alone, about three times as hard and from another seed. In rev-vdW-DF2 its top was over 0.1 eV lower (about 14% of a typical barrier) in 24, and that much higher in 11. Only 10 of the lower ones were converged saddles that lead to the products, and those were at most 0.5 eV lower.", "As a test of the program alone, VASP made r²SCAN+rVV10 single points on the same structures for 1099 steps of smaller fragments without spin. Its barriers differed from our DFT code's by a mean 0.004 eV (0.6% of their mean size), and by at most 0.03."], "outcome": "The top is a saddle that was converged on DFT's forces, with a negative curvature along its mode. DFT relaxations from its two sides gave the structures before and after it. Those could stop at 0.05 eV/Å, so either may be a shelf and no true minimum.", "top_above_the_reactants_eV": {"rev-vdW-DF2": 2.14, "r²SCAN+rVV10": 2.34, "optB88-vdW": 2.11, "RPBE": 2.2, "range": "0.23 eV, 10% of their mean size (0.23 eV without RPBE)"}, "reaction_energy_eV": {"rev-vdW-DF2": 1.67, "r²SCAN+rVV10": 1.76, "optB88-vdW": 1.65, "RPBE": 1.69, "range": "0.11 eV, 6% of their mean size (0.11 eV without RPBE)", "signs": "agree"}, "rates": {"about": "By transition-state theory, at kT/h over the highest in free energy of the top and the two sides, with no tunnelling, diffusion or count of equivalent paths. Where two fragments meet, a constant is per site, and is to be multiplied by both coverages. The adsorbate's atoms vibrate harmonically on a rigid slab, with imaginary modes and those under 50 cm⁻¹ raised to that, which understates the entropy of what is loosely bound.", "°C": [200, 300, 400], "forward": {"rev-vdW-DF2_zero_point_change_to_the_top_eV": -0.06, "rev-vdW-DF2_prefactor_over_the_top_at_300_°C_per_s": "1.0e+13", "log10_rate_constant_per_s": {"rev-vdW-DF2": [-9.2, -5.3, -2.5], "r²SCAN+rVV10": [-11.4, -7.1, -4.0], "optB88-vdW": [-9.0, -5.1, -2.3], "RPBE": [-9.8, -5.8, -3.0], "range": [2.4, 2.0, 1.7], "range_without_RPBE": [2.4, 2.0, 1.7]}}, "backward": {"rev-vdW-DF2_zero_point_change_to_the_top_eV": -0.03, "rev-vdW-DF2_prefactor_over_the_top_at_300_°C_per_s": "7.8e+12", "log10_rate_constant_per_s": {"rev-vdW-DF2": [8.2, 9.0, 9.6], "r²SCAN+rVV10": [7.0, 8.1, 8.8], "optB88-vdW": [8.2, 9.0, 9.6], "RPBE": [7.7, 8.6, 9.3], "range": [1.2, 0.9, 0.8], "range_without_RPBE": [1.2, 0.9, 0.8]}}}, "in_rev-vdW-DF2": {"apart": {"B2*": "B to 3 Al and 1 Ta (×2)", "B*": "B to 3 Al and 1 Ta"}, "along_the_path": {"before": {"eV_against_the_top_on_the_structures_mesh": -2.11, "parting_B1–B2_Å": 1.63, "bonded": "B to 3 Al and 1 Ta (×2)"}, "top": {"eV_against_the_top_on_the_structures_mesh": 0.0, "parting_B1–B2_Å": 2.84, "bonded": "B to 3 Al and 1 Ta (×2)"}, "after": {"eV_against_the_top_on_the_structures_mesh": -0.34, "parting_B1–B2_Å": 3.57, "bonded": "B to 3 Al and 1 Ta (×2)"}}, "at_the_top": {"bonds_to_the_slab_Å": {"B1–Al(s)": [2.07, 2.27, 2.54], "B1–Ta(s)": [2.14], "B2–Al(s)": [2.14, 2.18, 2.19], "B2–Ta(s)": [2.18]}, "bader_charge_e": -3.69, "bader_charges_e": {"B1": -1.66, "B2": -2.03}, "work_function_eV": {"clean": 4.01, "with_it": 4.14}, "d_band_centre_of_the_bonded_atoms_when_clean_eV": 0.47, "largest_move_of_a_slab_atom_Å": 0.57, "wavenumbers_cm-1": "129i 364 415 436 462 582", "structure_Å": "B1 0.00 0.00 0.39; B2 -2.81 -0.43 0.40; Ta(s) 1.18 -0.53 -1.32; Al(s) -1.49 -0.36 -1.29; Al(s) -0.36 2.03 0.43; Al(s) -0.20 -2.52 0.07; Ta(s) -4.26 -0.45 -1.23; Al(s) -2.92 -2.59 0.14; Al(s) -3.04 1.73 0.14"}}, "run_times": ["a search for a fragment's poses with the learned potential PET-MAD (86 atoms): 213 s on 16 vCPUs (Intel Xeon).", "a search for a step's saddles with the learned potential PET-MAD (86 atoms): 872 s on 16 vCPUs (AMD EPYC).", "rev-vdW-DF2 search for a saddle and its ends in our DFT code, with the learned potential PET-MAD choosing the steps, 2 runs (86 atoms): 380 to 3,495 s each on 16 vCPUs (AMD EPYC).", "rev-vdW-DF2 relaxation of a slab in our DFT code (84 atoms): 35 s on 16 vCPUs (AMD EPYC).", "rev-vdW-DF2 single point on a slab in our DFT code, with a search for lower electronic states, 3 runs (84 to 86 atoms): 15 to 198 s each on 16 vCPUs (AMD EPYC).", "r²SCAN+rVV10 single point on a slab in our DFT code, with a search for lower electronic states, 2 runs (84 to 86 atoms): 89 to 114 s each on 16 vCPUs (AMD EPYC).", "optB88-vdW single point on a slab in our DFT code, with a search for lower electronic states, 2 runs (84 to 86 atoms): 43 to 93 s each on 16 vCPUs (AMD EPYC, Intel Xeon).", "RPBE single point on a slab in our DFT code, with a search for lower electronic states, 2 runs (84 to 86 atoms): 25 to 27 s each on 16 vCPUs (AMD EPYC).", "searches for saddles and their ends with a learned potential, and not DFT (86 atoms): 25 s on one shared H100.", "rev-vdW-DF2 force constants of an adsorbate by finite differences in our DFT code (86 atoms): 427 s on 16 vCPUs (Intel Xeon)."]}